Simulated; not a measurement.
{"formula": "KCl", "space_group": "Fm-3m", "property": "relaxed structure and ground state", "method": {"name": "PBE0", "program": "dft", "in_general": "The crystal is relaxed with density functional theory in a plane-wave PAW code, using PBE0, a hybrid functional with a quarter of exact exchange, with spin. DFT starts from a learned potential's guess (PET-MAD or PET-OMat) where that lies near the starting structure, and from the starting structure too where the guess goes far. A few collinear magnetic orders are tried wherever a moment survives, and the relaxation keeps the starting symmetry unless such an order lowers it. All this is at 0 K, for perfectly ordered crystals, without zero-point energy, spin–orbit coupling, a Hubbard U or long-range dispersion forces. Here r²SCAN relaxes each crystal first and searches its magnetic orders. PBE0 then relaxes it again on a coarser k-mesh, and its energy is corrected to the usual mesh by the change that r²SCAN shows between the two. In HSE06, where we tested it, that leaves an error of about 2 meV per atom in an insulator, and up to 20 in a metal. Where both functionals give a crystal no moments and a gap of over 0.15 eV, and r²SCAN shows that the coarser mesh displaces its structure, that is corrected in the same way."}, "values": {"volume_Å3_per_atom": 31.86, "density_g_per_cm3": 1.94, "formation_energy_eV_per_atom": -2.097, "band_gap_eV": 7.16, "least_direct_gap_eV": 7.16, "magnetic_order": "none"}, "structure": {"cell": {"a": 6.34}, "sites": [["K", "4a", 0, 0, 0], ["Cl", "4b", 0.5, 0.5, 0.5]], "relaxed_in": "PBE0", "starting_structure": "a measured one from the Crystallography Open Database", "before_relaxation": {"space_group": "Fm-3m", "cell": {"a": 6.288}, "sites": [["K", "4a", 0, 0, 0], ["Cl", "4b", 0.5, 0.5, 0.5]]}}, "measured": ["Measured at 298 K: a = 6.288 Å (Walker et al., American Mineralogist 89, 204, 2004; COD 9003112). The relaxed volume is 2.5% larger."], "notes_on_the_results": {"notes": ["Relaxed KCl: space group Fm-3m, 2 atoms in the primitive cell, 31.86 Å³ per atom, 1.94 g/cm³", "Neighbours: K has 6 Cl at 3.17 Å [KCl₆ octahedron]. Cl has 6 K at 3.17 Å.", "Formation energy: −2.097 eV per atom, from bcc K (space group Im-3m) and Cl₂ molecules.", "Magnetism: no moments.", "r²SCAN had relaxed the crystal to 31.12 Å³ per atom.", "Band gap (PBE0): 7.16 eV, direct, at Γ. On this structure r²SCAN's gap is 5.75 eV, and direct."]}, "run_times": {"this_calculation": ["r²SCAN single point, 4 runs (2 atoms): from 1 s (9×9×9 k-mesh) to 2 s (5×5×5 k-mesh, spin-polarised) on 4 vCPUs, summing to 5 s.", "r²SCAN relaxation (2 atoms, 5×5×5 k-mesh, 3 steps): 2 s on 4 vCPUs (Intel Xeon Platinum 8488C).", "PBE0 relaxation (2 atoms, 4×4×4 k-mesh, 4 steps): 41 s on 16 vCPUs (Intel Xeon).", "r²SCAN single point with band energies, 2 runs (2 atoms, 5×5×5 k-mesh): 2 s (bands at 2 k-points) and 3 s (bands at 47 k-points) on 4 vCPUs (Intel Xeon).", "PBE0 single point (2 atoms, 5×5×5 k-mesh): 6 s on 16 vCPUs (Intel Xeon).", "Together these used 13 vCPU-minutes."]}}